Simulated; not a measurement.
{"property": "formation energy and charge levels of a defect in a 2D semiconductor or insulator", "host": "monolayer WS₂ (2H)", "formula": "WS2", "defect": "N on a site of S beside a vacancy on a site of S across the layer", "symbol": "N_S–v_S(across)", "series": ["Atoms on a site of S, beside a vacancy on a site of S across the layer, in monolayer WS₂, with what is put in changing", "Monolayers with N on the site of an anion beside a vacancy on the site of an anion across the layer, with the host changing"], "method": "Plane-wave PAW DFT in our DFT code, on a free-standing monolayer that repeats only in its plane, with no symmetry and no vibrations. r²SCAN+rVV10 made 64 rough relaxations in a cell of 48 sites at one k-point, from different sites, remade bonds, random moves and net spins, and from the lowest neutral shapes among 120 relaxations in the learned potential PET-MAD and in another. r²SCAN+rVV10 relaxed the lowest few at each charge in the main cell of 108 sites at Γ, and HSE06, which has no dispersion here, relaxed the lowest few of those, and each charge's shape at the next. r²SCAN+rVV10 also tried HSE06's lowest. rev-vdW-DF2 relaxed only r²SCAN+rVV10's lowest, or failing that HSE06's. Each of these three functionals has its own lattice, which is held. Forces were brought under 0.025 eV/Å. The charges from −2 to +2 were tried. The screened hybrid is a single point on HSE06's structure. It is r²SCAN with a share of exact exchange that follows the sheet's calculated screening, from 7% at short range to 100% at long range. Spin–orbit coupling is only in the values that name it, which are single points with any moment along the normal. Each listed charge's lowest state in the main cell was tested by our DFT code's search for lower electronic states. A charged cell is corrected to a lone defect by our own form of the dielectric-slab correction (after Komsa and others, Phys. Rev. X 4, 031044), with r²SCAN+rVV10's static polarisabilities and the far atoms' potentials.", "lab_check_and_known_error": "This kind missed its lab check for levels, sites and ionisation energies, and passed it for the type of doping. The levels were measured by tunnelling in Mo and W dichalcogenides on substrates, while these sheets are free, and are themselves uncertain by 0.1 to 0.35 eV. With spin–orbit shifts added, HSE06's one-electron levels missed 21 measured depths by 0.30 eV on average (14% of the gap, against a mark of 10%), mostly by being shallower, and ordered 87% of clearly different pairs rightly. Its charge transition levels missed 12 by 0.29 eV (15%), the screened hybrid's by 0.27 (14%), and both ordered only 55% rightly. HSE06 had the measured type of doping in 24 of 26 cases, and the site, shape or spin in 10 of 14, some of them measured on thicker crystals, and two hosts' ionisation energies missed by 3% on average. Before doubtful measurements were set aside those were 25 of 29, 10 of 15 and, for three hosts, 6%. No formation energy was checked against a measurement. In r²SCAN+rVV10, and mostly in Mo and W dichalcogenides, a cell about twice as large moved formation energies and levels by 0.02 eV on average (under 1% of the mean energy or gap), though a shallow carrier's can move by 0.2. In that functional VASP repeated 49 formation energies to 0.02 eV on average (0.7% of their mean size), and 99 levels to under 0.01 eV (0.3% of the gap). In 59 cases from across this kind, a search with three times the starts found an HSE06 state that was over 0.1 eV lower (4% of a typical gap) at 10 of 195 charges, by up to 0.85 eV, though at none in a Mo or W dichalcogenide.", "definitions": "A defect counts as named while its guests stay near their sites and no other atom leaves its own by most of a bond. Other defects of the same atoms, such as swaps, weren't searched in full. Charge transition levels are thermodynamic, between the lowest shapes and spins found at each charge, and include the weakly screened energy of charging a sheet in vacuum. Of the band gaps, only the screened hybrid's and G₀W₀'s have that energy too, so a level just beyond another method's edge (a negative depth) can be inside a free sheet's gap. The screened hybrid's depths can be a few tenths of an eV too large, as its gap is mostly wider than G₀W₀'s and lacks spin–orbit coupling. A substrate or a dielectric would narrow the gap, and make donors and acceptors shallower. A carrier spreads over the cell if its mean weight on the outer half of the atoms is over 60% of that on all. A charge that is only such a carrier isn't counted, and a method that doesn't hold a charge has no value for its levels. A defect that is positive at mid-gap acts as a donor, and one that is negative as an acceptor, while a neutral one may still be a deep trap. There two charges are given where a level lies within 0.1 eV, and a neutral defect's spread carrier counts as given up. The screening length is 2π times the in-plane polarisability. One-electron levels are Kohn–Sham eigenvalues above that method's valence band, aligned by the far atoms with no charge correction. They're among the ten bands on either side of the last filled one, less those that spread over the cell. Without spin or spin–orbit coupling each holds two electrons. HSE06's solid reservoirs have r²SCAN+rVV10's cells, which are scaled to its own minimum unless they hold layers, chains or molecules. In a limit that is rich in one of the host's elements, the monolayer sets the other's, and no further compound is considered. A method in which the monolayer is unstable against its elements has no such limits. Heights count from the bent sheet, and nearest atoms are in Å from the defect's middle, with z along the normal. Moments are Hirshfeld's. A small v is a vacancy.", "notes": ["At the charge +2, r²SCAN+rVV10 didn't hold a further hole at the defect.", "In r²SCAN+rVV10 the level to the charge -2 lies well inside the conduction band, and isn't listed."], "host_values": {"lattice_constants_Å": {"HSE06": [3.159], "r²SCAN+rVV10": [3.17], "rev-vdW-DF2": [3.173]}, "bonds_in_HSE06_Å": {"W–S": [2.4]}, "band_gap_eV": {"HSE06": 2.36, "screened hybrid": 2.93, "r²SCAN+rVV10": 1.97, "rev-vdW-DF2": 1.86, "r²SCAN+rVV10 with spin–orbit coupling": 1.71, "G₀W₀ from r²SCAN, on HSE06's structure": 2.7}, "valence_band_from_the_vacuum_eV": {"HSE06": -6.11, "screened hybrid": -6.43, "r²SCAN+rVV10": -5.95, "rev-vdW-DF2": -5.93, "r²SCAN+rVV10 with spin–orbit coupling": -5.72}, "static_screening_length_in_r²SCAN+rVV10_Å": 37.7, "formation_energy_eV_per_formula_unit": {"HSE06": -2.74, "r²SCAN+rVV10": -2.55, "rev-vdW-DF2": -2.49}}, "formation_energy_when_neutral_eV": {"from N₂ gas and α-S": {"HSE06": 4.59, "r²SCAN+rVV10": 4.31, "rev-vdW-DF2": 4.22}, "on the two limits": "They are lower bounds, since a guest's own compounds with the host's elements may form first, which can raise them by several eV.", "W-rich, with N from N₂ gas": {"HSE06": 1.84, "r²SCAN+rVV10": 1.76, "rev-vdW-DF2": 1.73}, "S-rich, with N from N₂ gas": {"HSE06": 4.59, "r²SCAN+rVV10": 4.31, "rev-vdW-DF2": 4.22}}, "energy_to_part_it_into_its_two_neutral_defects_eV": {"HSE06": 0.53, "r²SCAN+rVV10": 0.46, "rev-vdW-DF2": 0.35}, "charge_with_the_Fermi_level_at_mid_gap": {"HSE06": "0", "screened hybrid": "0", "r²SCAN+rVV10": "0", "rev-vdW-DF2": "0"}, "charges_stable_within_the_gap": {"HSE06": [1, 0, -1], "screened hybrid": [1, 0, -1]}, "charge_transition_levels": [{"transition": "(+1/0)", "from_the_vacuum_eV": {"HSE06": -5.31, "screened hybrid": -5.34, "r²SCAN+rVV10": -5.33, "rev-vdW-DF2": -5.35, "r²SCAN+rVV10 with spin–orbit coupling": -5.32}, "above_the_valence_band_eV": {"HSE06": 0.8, "screened hybrid": 1.1, "r²SCAN+rVV10": 0.62, "rev-vdW-DF2": 0.58, "r²SCAN+rVV10 with spin–orbit coupling": 0.4}, "below_the_conduction_band_eV": {"HSE06": 1.56, "screened hybrid": 1.83, "r²SCAN+rVV10": 1.35, "rev-vdW-DF2": 1.29, "r²SCAN+rVV10 with spin–orbit coupling": 1.31}}, {"transition": "(0/-1)", "from_the_vacuum_eV": {"HSE06": -4.41, "screened hybrid": -4.47, "r²SCAN+rVV10": -4.46, "rev-vdW-DF2": -4.63, "r²SCAN+rVV10 with spin–orbit coupling": -4.47}, "above_the_valence_band_eV": {"HSE06": 1.7, "screened hybrid": 1.96, "r²SCAN+rVV10": 1.5, "rev-vdW-DF2": 1.3, "r²SCAN+rVV10 with spin–orbit coupling": 1.25}, "below_the_conduction_band_eV": {"HSE06": 0.66, "screened hybrid": 0.97, "r²SCAN+rVV10": 0.48, "rev-vdW-DF2": 0.56, "r²SCAN+rVV10 with spin–orbit coupling": 0.46}}], "agreement_of_the_methods": "HSE06, r²SCAN+rVV10 and rev-vdW-DF2 agree on the sign of the formation energy from the elements, and span 0.37 eV, or 8% of the largest. HSE06, screened hybrid, r²SCAN+rVV10 and rev-vdW-DF2 agree on its charge at mid-gap. From the vacuum, the 4 functionals' (+1/0) levels span 0.04 eV, or 2% of HSE06's gap. From the vacuum, the 4 functionals' (0/-1) levels span 0.22 eV, or 9% of HSE06's gap.", "states": [{"charge": 1, "method": "HSE06", "net_spin_μB": 0, "structure": "One N lies 0.97 Å inwards from a site of S, with 3 W at 1.93 Å. A site of S is empty, and around it W–W is 3.19 Å, against 3.16 Å in the perfect sheet. The two sites are 3.12 Å apart, one above the other.", "Bader_charges_e": ["N -1.46"], "one_electron_levels_in_the_gap_eV": {"HSE06": ["1.52 (×2): empty, 66% on W, 31% on S", "2.12: empty, 49% on W, 31% on S, 20% on N"], "r²SCAN+rVV10 with spin–orbit coupling": ["0.82 (×2): empty", "0.92 (×2): empty", "1.39 (×2): empty"]}, "charge_correction_eV": 0.79, "nearest_atoms": ["N 0.00 0.00 0.59", "W 0.00 -1.84 0.01", "W -1.60 0.92 0.00", "W 1.60 0.92 0.00", "S -1.59 2.70 1.57", "S -1.57 2.71 -1.56", "S 1.56 -2.71 -1.56", "S 3.13 0.03 1.57", "S 3.13 0.01 -1.56", "S 1.59 2.70 1.57", "S 1.57 2.71 -1.56", "S -3.13 0.03 1.57", "S -3.13 0.01 -1.56", "S -1.54 -2.72 1.57", "S -1.56 -2.71 -1.56", "S 1.54 -2.73 1.57", "W 3.13 -1.80 0.01", "W 0.00 3.61 0.01", "W -3.13 -1.80 0.01"]}, {"charge": 0, "method": "HSE06", "net_spin_μB": 1, "structure": "One N lies 0.95 Å inwards from a site of S, with 3 W at 1.94 Å. A site of S is empty, and around it W–W is 3.15 (×2) and 3.28 Å, against 3.16 Å in the perfect sheet. The two sites are 3.12 Å apart, one above the other.", "largest_moments_μB": ["W 0.43", "W 0.42", "W -0.06"], "Bader_charges_e": ["N -1.45"], "one_electron_levels_in_the_gap_eV": {"HSE06": ["0.85: up, filled, 65% on W, 31% on S", "1.81: up, empty, 68% on W, 29% on S", "2.27: up, empty, 51% on W, 31% on S, 18% on N", "1.93: down, empty, 65% on W, 30% on S", "2.12: down, empty, 66% on W, 31% on S"], "r²SCAN+rVV10 with spin–orbit coupling": ["0.70: filled", "1.17: empty", "1.25: empty", "1.42: empty", "1.59: empty"]}, "nearest_atoms": ["N 0.00 0.02 0.62", "W 0.00 -1.81 -0.01", "W 1.64 0.88 0.05", "W -1.64 0.88 0.05", "S 1.58 2.65 -1.54", "S -1.58 2.66 -1.54", "S -1.56 -2.71 -1.57", "S 1.53 -2.73 1.56", "S 1.56 -2.71 -1.57", "S -1.53 -2.73 1.56", "S 1.57 2.70 1.59", "S -1.57 2.70 1.59", "S 3.15 -0.02 -1.56", "S -3.15 -0.02 -1.56", "S 3.17 -0.01 1.60", "S -3.17 -0.01 1.60", "W 0.00 3.60 0.02", "W -3.14 -1.83 0.01", "W 3.14 -1.83 0.01"], "next_states_found": [{"higher_by_eV": {"HSE06": 0.06}, "net_spin_μB": 1, "structure": "One N lies 0.61 Å inwards from a site of S, with 3 W at 1.98 Å. A site of S is empty, and around it W–W is 3.01 Å, against 3.16 Å in the perfect sheet. The two sites are 3.12 Å apart, one above the other."}]}, {"charge": -1, "method": "HSE06", "net_spin_μB": 0, "structure": "One N lies 0.42 Å inwards from a site of S, with 3 W at 2.01 Å. A site of S is empty, and around it W–W is 2.88 Å, against 3.16 Å in the perfect sheet. The two sites are 3.12 Å apart, one above the other.", "Bader_charges_e": ["N -1.33"], "one_electron_levels_in_the_gap_eV": {"HSE06": ["0.76: filled, 45% on W, 29% on S, 26% on N", "2.28 (×2): empty, 66% on W, 32% on S"], "r²SCAN+rVV10 with spin–orbit coupling": ["0.61 (×2): filled", "1.50 (×2): empty", "1.71 (×2): empty"]}, "charge_correction_eV": 0.8, "nearest_atoms": ["N 0.00 0.00 1.16", "W 0.00 -1.66 0.02", "W -1.44 0.83 0.02", "W 1.44 0.83 0.02", "S -1.54 2.65 -1.54", "S 1.53 -2.66 -1.54", "S 3.07 0.00 -1.54", "S 1.54 2.65 -1.54", "S -3.07 0.00 -1.54", "S -1.53 -2.66 -1.54", "S -1.56 2.66 1.58", "S 3.08 0.02 1.58", "S 1.56 2.66 1.58", "S -3.08 0.02 1.58", "S 1.53 -2.68 1.58", "S -1.53 -2.68 1.58"], "next_states_found": [{"higher_by_eV": {"HSE06": 0.13}, "net_spin_μB": 2, "structure": "One N lies 0.97 Å inwards from a site of S, with 3 W at 1.94 Å. A site of S is empty, and around it W–W is 3.22 Å, against 3.16 Å in the perfect sheet. The two sites are 3.12 Å apart, one above the other."}, {"higher_by_eV": {"HSE06": 0.29}, "net_spin_μB": 0, "structure": "One N lies 0.92 Å inwards from a site of S, with 3 W at 1.93 (×2) and 1.98 Å. A site of S is empty, and around it W–W is 3.19 (×2) and 3.22 Å, against 3.16 Å in the perfect sheet. The two sites are 3.12 Å apart, one above the other. Its moments are opposed (a broken-symmetry state), so this isn't a true gap between multiplets."}]}], "run_times": ["r²SCAN+rVV10 single point in our DFT code (48 atoms): 13 s on 4 vCPUs (AMD EPYC).", "r²SCAN+rVV10 rough relaxations of the search, up to eight in turn, in our DFT code, 15 runs (47 atoms): 27 to 1,152 s each on 4 vCPUs (AMD EPYC, Intel Xeon).", "relaxations with a learned potential, and not DFT (47 atoms): 11 s on one shared H100.", "relaxations with the learned potential PET-MAD, and not DFT (47 atoms): 117 s on 16 vCPUs (AMD EPYC).", "r²SCAN+rVV10 single point in our DFT code, 5 runs (107 to 108 atoms): 25 to 92 s each on 16 vCPUs (AMD EPYC, Intel Xeon).", "r²SCAN+rVV10 relaxation in our DFT code, 9 runs (107 atoms): 33 to 371 s each on 16 vCPUs (AMD EPYC, Intel Xeon).", "HSE06 single point in our DFT code (108 atoms): 15 s on one H200.", "HSE06 relaxation in our DFT code (107 atoms): 11 s on one H100.", "HSE06 relaxation in our DFT code, 5 runs (107 atoms): 11 to 21 s each on one H200.", "HSE06 search for a lower electronic state in our DFT code, 3 runs (107 atoms): 37 to 47 s each on one H200.", "r²SCAN+rVV10 search for a lower electronic state in our DFT code, 3 runs (107 atoms): 219 to 383 s each on 16 vCPUs (AMD EPYC, Intel Xeon).", "screened hybrid single point in our DFT code (108 atoms): 26 s on one H100.", "screened hybrid single point with a search for a lower electronic state in our DFT code, 3 runs (107 atoms): 35 to 89 s each on one H200.", "rev-vdW-DF2 single point in our DFT code (108 atoms): 22 s on 16 vCPUs (AMD EPYC).", "rev-vdW-DF2 relaxation with a search for a lower electronic state in our DFT code, 3 runs (107 atoms): 57 to 945 s each on 16 vCPUs (AMD EPYC, Intel Xeon).", "r²SCAN+rVV10 spin–orbit single point in our DFT code (108 atoms): 12 s on one H200.", "r²SCAN+rVV10 spin–orbit single point with a search for a lower electronic state in our DFT code (107 atoms): 16 s on one H100.", "r²SCAN+rVV10 spin–orbit single point with a search for a lower electronic state in our DFT code, 2 runs (107 atoms): 16 to 30 s each on one H200."]}